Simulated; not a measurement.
{"formula": "Ca4ZnSn2", "space_group": "R-3m", "property": "surface energy and work function", "of": {"face": "(0 1 -1 2)", "termination": "half a plane of Zn, with 2 Ca at 1.09 Å beneath it as cut"}, "method": {"name": "r²SCAN on a slab", "program": "dft", "known_error": "In our r²SCAN tests, work functions were 0.2 eV too low on average and up to 0.7 (37 faces of 16 crystals), and five elements' mean surface energies within 21% of measurement; compounds' are untested."}, "notes": ["The surface stress is rough: in our test on one face of a metal, it went from 0.8 to 1.9 N/m with the mesh and the thickness.", "The cut leaves half of one plane on each side, and a face that ends in a whole plane can have very different values.", "The slab is bare and stoichiometric. A learned potential (PET-OMat) chose its cut and starting positions, from which r²SCAN relaxed it. A reconstruction may have been missed, and no other thickness was tried.", "The values leave out spin–orbit coupling."], "caution": "Some of these results are doubtful; see the notes after them.", "structure": {"cell": {"a": 5.335, "c": 26.083}, "sites": [["Ca", "6c", 0, 0, 0.1237], ["Ca", "6c", 0, 0, 0.3739], ["Zn", "3a", 0, 0, 0], ["Sn", "6c", 0, 0, 0.2488]], "relaxed_in": "r²SCAN", "starting_structure": "a calculated one from the Alexandria database", "slab": {"atoms": 56, "thickness_A": 17.4, "surface_cell": {"a": 9.22, "b": 10.67, "gamma": 90.0}}}, "values": {"surface_energy_J_per_m2": 0.58, "work_function_eV": null, "tensile_surface_stress_averaged_over_directions_N_per_m": 0.8, "outer_atoms_move_out_from_slab_middle_A": {"Zn": -0.19}}, "ground_state": {"method": "r²SCAN", "program": "dft", "energy_above_hull_meV_per_atom": 48, "magnetic_order": "none"}, "notes_on_the_results": {"notes": ["The crystal has next to no gap, but the slab has one of 0.28 eV, and its Fermi level is taken at the middle of that. So its levels are unreliable, and aren't given as values.", "The cut breaks 12.2 Ca–Ca (3.74 to 3.81 Å), 8.1 Ca–Sn (3.25 to 3.29 Å) and 8.1 Ca–Zn (3.23 to 3.26 Å) bonds per nm², for the two new faces together.", "Another cut of this face gives 0.58 J/m², as the mean of its two sides."]}, "run_times": {"this_property": ["The learned potential PET-OMat, first guess at the structure, which DFT may not use (7 atoms): 8 s on 4 vCPUs (AMD EPYC).", "The learned potential PET-OMat, screening and relaxations of candidate slabs, 3 runs (at most 112 atoms): from 43 s (1 face) to 3.1 min (14 faces) on 16 vCPUs, summing to 4.5 min.", "r²SCAN relaxation in a fixed cell, 4 runs (cell with vacuum): from 9 s (14 atoms, 49 k-points, 3 steps) to 1.7 min (56 atoms, 16 k-points, 4 steps) on 16 vCPUs (Intel Xeon), summing to 4.0 min.", "r²SCAN single point, 5 runs: from 11 s (14 atoms, 121 k-points, cell with vacuum) to 2.3 min (56 atoms, 36 k-points, cell with vacuum) on 16 vCPUs (Intel Xeon), summing to 6.0 min.", "r²SCAN single point, 3 runs (7 atoms): from 68 s (968 k-points) to 2.0 min (990 k-points) on 4 vCPUs (Intel Xeon), summing to 5.2 min.", "r²SCAN single point with band energies, 4 runs (cell with vacuum): from 19 s (14 atoms, 121 k-points, bands at 12 k-points) to 4.3 min (56 atoms, 36 k-points, bands at 12 k-points) on 16 vCPUs (Intel Xeon), summing to 8.5 min.", "Together these used 6.5 vCPU-hours.", "These runs were for 4 cuts of its faces together."]}}